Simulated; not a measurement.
{"material": "Hf on InGaP₂(110)", "family": "semiconductors under one contact", "design": {"semiconductor": "InGaP2", "face": "(110)", "contact": "Hf"}, "name": "Hf on InGaP₂(110)", "semiconductor": "InGaP2", "semiconductor_face": "(110)", "contact": "Hf", "contact_structure": "hcp", "contact_space_group": "P6_3/mmc", "spin": "none, so any magnetic order is left out", "terminating_element": null, "segregated_element": null, "method": "Periodic cells of alternating semiconductor and contact, each with two interfaces and its own orientation of the contact, which takes the strain. The learned potential PET-MAD chose each cell's endings and arrangement. Our DFT code then relaxed all but the semiconductor's middle in r²SCAN (PAW, 480 eV). A barrier joins r²SCAN's Fermi level to the bulk's HSE06 band edges through the electrostatic potential in that middle, with spin–orbit coupling in the valence edge. It and the interface energy are means of the cell's two interfaces. The interface energy is against the bulk semiconductor and the strained contact, whose strain energy is the learned potential's, at the chemical potentials given, which are in the middle of any range that is left free, and against the pure element for any added atoms. That with no reservoir has each cell at the potentials that favour it least, of those that the two crystals allow with the difference between the two mixed elements held as given. A relaxation has settled once its forces are under 0.12 eV/Å and the next step promises under 0.03 eV, or once they are under 0.35 eV/Å and two steps have gained under 0.03 eV.", "check_against_measurements": {"summary": "The calculated electron barriers were compared with 84 published values, for cleanly laid metals and a few silicides on 16 semiconductors, and their difference between two semiconductors under one contact was 0.42 eV off (root mean square), or 0.38 eV without two partly finished cases. Diamond, SiC, GaN and ZnO were then set aside, as their barriers had been 0.6 to 1.2 eV off in separate checks of changing the contact, and on the other eleven it was 0.30 eV off, against 0.58 eV for predicting none, with barriers that were 0.16 eV too low on average, and nearly 0.4 eV on ZnS, ZnTe and CdTe. The difference between two contacts on one III–V crystal was worse than predicting none, and so was that between two nitrides or other such compounds on Si or Ge. On Ge, counting a later comparison, six of the seven contacts that were calculated under 0.35 eV measure 0.49 to 0.60. The ordered alloys, InAs, GaSb, AlSb, AlP, BP, BAs, BeTe, CdSe, the polar faces of CdS, compound contacts on any of these but Si and Ge, hole barriers, interface energies and the effect of changing the face are unchecked.", "properties": {"electron barrier": {"bar": "missed, with an error in a change of 0.42 eV, against a bar of 0.40 and 1.50 for predicting no change, once two partly finished cases are counted", "least_change_taken_as_resolved": "0.45 eV"}}, "failed": {"a barrier's change between two contacts on one III–V crystal": "an error in a change of 0.22 eV, against a bar of 0.40 and 0.17 for predicting no change", "a barrier's change between two nitrides or other such compounds on Si or Ge": "an error in a change of 0.36 eV, against a bar of 0.40 and 0.26 for predicting no change"}}, "notes": ["every interface is clean and at 0 K; the search lets the outer 3 to 4 Å of each crystal mix, which for a reactive metal can take up most or all of the contact, as that may be only 11 Å thick", "the search is short and can miss the lowest arrangement, and the barriers have no image lowering or band bending", "the k-mesh is shifted to leave out the zone's centre, so states at a band's very edge aren't sampled; a negative barrier means that the Fermi level lies in the band, and its size is rough", "VASP supplied the band edges' small steps from the k-mesh to the true extrema, and the spin–orbit shift", "the two mixed elements' chemical potentials differ as the energies of formation of InP and GaP do, or as nearly as the contact allows", "InGaP₂ is an ordered crystal, which stands for the alloy with equal parts"], "caution": "Some of these results are doubtful; see the notes after them.", "electron_barrier_eV": 0.83, "hole_barrier_eV": 0.9, "hse06_band_gap_eV": 1.73, "interface_energy_J_per_m2": -1.38, "interface_energy_with_no_reservoir_J_per_m2": -1.17, "values_are": "means over the cells", "cells_without_a_result": 0, "barrier_standard_error_eV": 0.16, "barrier_standard_error_is": "from the difference between a cell's two interfaces", "chemical_potentials_against_the_elements_eV": {"In": -0.35, "Ga": -0.64, "P": -0.35, "Hf": 0.0}, "cells": [{"contact_face": "(0001)", "contact_strains_percent": [3.1, -6.2], "area_angstrom2": 68.6, "formula": "Ga18Hf46In16P42", "electron_barrier_eV": 0.95, "hole_barrier_eV": 0.79, "interface_energy_J_per_m2": -1.47, "rough_electron_barriers_at_the_semiconductors_upper_and_lower_faces_from_the_field_in_its_middle_eV": [0.69, 1.2], "depth_of_the_deepest_atom_whose_bonding_differs_from_the_bulks_angstrom": 3.8, "k_mesh": [6, 2, 1], "largest_force_eV_per_angstrom": 0.109, "relaxation_settled": true, "thickest_mixed_layer_angstrom": 3.2, "contact_atoms": 46, "contact_atoms_over_3.6_angstrom_from_the_semiconductors": 19, "structure_from_the_learned_potential": {"lattice_angstrom": [[0.0, 5.714, 0.0], [-12.006, 0.0, 0.0], [1.561, 0.522, 38.904]], "species": ["Hf", "Hf", "Hf", "Hf", "Hf", "Hf", "Hf", "Hf", "P", "P", "Hf", "Hf", "Hf", "Hf", "Hf", "Hf", "Hf", "P", "P", "P", "P", "P", "Hf", "Hf", "In", "Ga", "Ga", "Ga", "In", "In", "In", "P", "P", "P", "Ga", "P", "Ga", "P", "Ga", "P", "P", "In", "P", "In", "P", "In", "Ga", "P", "Ga", "P", "Ga", "P", "P", "In", "P", "In", "P", "In", "Ga", "P", "Ga", "P", "Ga", "P", "P", "In", "P", "In", "P", "In", "Ga", "P", "Ga", "P", "Ga", "P", "P", "P", "P", "In", "In", "In", "Ga", "Ga", "Ga", "P", "P", "P", "P", "Hf", "Hf", "Hf", "Hf", "Hf", "P", "P", "P", "P", "Hf", "Hf", "Hf", "Hf", "Hf", "Hf", "Hf", "Hf", "Hf", "Hf", "Hf", "Hf", "Hf", "Hf", "Hf", "Hf", "Hf", "Hf", "Hf", "Hf", "Hf", "Hf", "Hf", "Hf"], "cartesian_positions_angstrom": [[-4.798, 5.625, -16.423], [-3.244, 2.967, -16.293], [-0.321, 2.988, -16.281], [-10.767, 5.654, -16.279], [-6.235, 2.73, -16.242], [-1.79, 5.788, -16.24], [-9.357, 2.736, -16.151], [-7.802, 5.328, -15.528], [-5.942, 0.916, -14.235], [-9.56, 0.966, -13.982], [-0.204, 1.295, -13.866], [-3.373, 1.291, -13.866], [-5.098, 4.162, -13.712], [-1.795, 4.192, -13.505], [-7.706, 2.692, -13.524], [-10.397, 4.206, -13.528], [-7.614, 5.582, -12.344], [-3.627, 3.024, -11.852], [-0.07, 3.063, -11.848], [-0.03, 5.34, -11.831], [-3.673, 5.339, -11.851], [-8.861, 3.652, -11.365], [-10.166, 1.485, -11.353], [-1.821, 1.38, -11.142], [-6.271, 2.264, -10.95], [-8.566, 5.699, -9.68], [-3.377, 5.874, -9.359], [-11.846, 0.351, -9.366], [-1.951, 2.63, -8.236], [-10.017, 2.616, -8.246], [-6.03, 2.783, -8.176], [-11.972, 4.281, -7.897], [-8.078, 4.331, -7.881], [-3.972, 4.277, -7.856], [-8.004, 0.0, -6.003], [-10.005, 1.308, -6.003], [-4.002, 0.0, -6.003], [-6.003, 1.308, -6.003], [0.0, 0.0, -6.003], [-2.001, 1.308, -6.003], [-8.004, 4.406, -4.002], [-10.005, 2.857, -4.002], [-4.002, 4.406, -4.002], [-6.003, 2.857, -4.002], [0.0, 4.406, -4.002], [-2.001, 2.857, -4.002], [-8.004, 0.0, -2.001], [-10.005, 1.308, -2.001], [-4.002, 0.0, -2.001], [-6.003, 1.308, -2.001], [0.0, 0.0, -2.001], [-2.001, 1.308, -2.001], [-8.004, 4.406, 0.0], [-10.005, 2.857, 0.0], [-4.002, 4.406, 0.0], [-6.003, 2.857, 0.0], [0.0, 4.406, 0.0], [-2.001, 2.857, 0.0], [-8.004, 0.0, 2.001], [-10.005, 1.308, 2.001], [-4.002, 0.0, 2.001], [-6.003, 1.308, 2.001], [0.0, 0.0, 2.001], [-2.001, 1.308, 2.001], [-8.004, 4.406, 4.002], [-10.005, 2.857, 4.002], [-4.002, 4.406, 4.002], [-6.003, 2.857, 4.002], [0.0, 4.406, 4.002], [-2.001, 2.857, 4.002], [-8.004, 0.0, 6.003], [-10.005, 1.308, 6.003], [-4.002, 0.0, 6.003], [-6.003, 1.308, 6.003], [0.0, 0.0, 6.003], [-2.001, 1.308, 6.003], [-7.967, 4.362, 7.948], [-11.989, 4.394, 7.964], [-4.07, 4.441, 8.012], [-2.039, 2.95, 7.932], [-9.961, 2.843, 8.024], [-6.011, 2.762, 8.098], [-12.006, 5.83, 9.825], [-3.886, 5.655, 10.03], [-7.948, 5.329, 10.12], [-1.999, 1.512, 10.012], [-9.904, 1.255, 10.048], [-6.236, 1.388, 10.284], [-0.151, 4.238, 11.732], [-7.409, 3.217, 12.041], [-2.067, 5.891, 12.238], [-2.534, 3.038, 12.247], [-10.228, 5.964, 12.328], [-5.223, 5.874, 12.44], [-5.026, 3.252, 13.103], [-7.697, 5.565, 13.133], [-0.273, 1.81, 13.133], [-9.513, 2.727, 13.29], [-0.222, 4.372, 14.448], [-3.26, 4.552, 14.861], [-7.676, 1.671, 14.97], [-9.217, 4.537, 15.083], [-6.225, 4.542, 15.162], [-4.647, 1.608, 15.124], [-1.768, 1.55, 15.166], [-10.727, 1.523, 15.209], [-10.75, 3.396, 17.536], [-9.164, 0.536, 17.611], [-1.709, 3.395, 17.484], [-0.216, 0.448, 17.546], [-4.711, 3.352, 17.591], [-3.255, 0.494, 17.604], [-7.724, 3.345, 17.583], [-6.233, 0.516, 17.678], [-10.707, 1.638, 20.123], [-9.219, 4.448, 20.113], [-1.708, 1.647, 20.078], [-0.224, 4.504, 20.062], [-4.75, 1.61, 20.135], [-3.215, 4.408, 20.04], [-7.698, 1.62, 20.199], [-6.221, 4.517, 20.305]]}, "structure_relaxed_in_r2scan": {"lattice_angstrom": [[0.0, 5.714, 0.0], [-12.006, 0.0, 0.0], [1.566, 0.422, 38.979]], "species": ["Hf", "Hf", "Hf", "Hf", "Hf", "Hf", "Hf", "Hf", "P", "P", "Hf", "Hf", "Hf", "Hf", "Hf", "Hf", "Hf", "P", "P", "P", "P", "P", "Hf", "Hf", "In", "Ga", "Ga", "Ga", "In", "In", "In", "P", "P", "P", "Ga", "P", "Ga", "P", "Ga", "P", "P", "In", "P", "In", "P", "In", "Ga", "P", "Ga", "P", "Ga", "P", "P", "In", "P", "In", "P", "In", "Ga", "P", "Ga", "P", "Ga", "P", "P", "In", "P", "In", "P", "In", "Ga", "P", "Ga", "P", "Ga", "P", "P", "P", "P", "In", "In", "In", "Ga", "Ga", "Ga", "P", "P", "P", "P", "Hf", "Hf", "Hf", "Hf", "Hf", "P", "P", "P", "P", "Hf", "Hf", "Hf", "Hf", "Hf", "Hf", "Hf", "Hf", "Hf", "Hf", "Hf", "Hf", "Hf", "Hf", "Hf", "Hf", "Hf", "Hf", "Hf", "Hf", "Hf", "Hf", "Hf", "Hf"], "cartesian_positions_angstrom": [[-4.849, 5.645, -16.521], [-3.251, 2.973, -16.367], [-0.322, 3.186, -16.279], [-10.738, 5.692, -16.31], [-6.227, 2.794, -16.275], [-1.904, 5.83, -16.243], [-9.386, 2.794, -16.168], [-7.816, 5.285, -15.464], [-5.974, 0.961, -14.291], [-9.543, 1.007, -13.993], [-0.203, 1.312, -13.922], [-3.436, 1.371, -13.805], [-5.042, 4.237, -13.74], [-1.799, 4.318, -13.479], [-7.711, 2.729, -13.497], [-10.351, 4.263, -13.51], [-7.604, 5.604, -12.349], [-3.59, 3.137, -11.832], [-0.059, 3.086, -11.972], [-0.016, 5.444, -11.886], [-3.68, 5.42, -11.826], [-8.852, 3.687, -11.316], [-10.174, 1.517, -11.39], [-1.781, 1.486, -11.131], [-6.43, 2.274, -10.882], [-8.62, 5.668, -9.694], [-3.174, 5.82, -9.337], [-11.803, 0.284, -9.451], [-1.97, 2.624, -8.219], [-10.013, 2.593, -8.264], [-6.051, 2.81, -8.153], [-11.971, 4.278, -7.934], [-8.102, 4.336, -7.87], [-3.967, 4.292, -7.863], [-8.004, 0.0, -6.003], [-10.005, 1.308, -6.003], [-4.002, 0.0, -6.003], [-6.003, 1.308, -6.003], [0.0, 0.0, -6.003], [-2.001, 1.308, -6.003], [-8.004, 4.406, -4.002], [-10.005, 2.857, -4.002], [-4.002, 4.406, -4.002], [-6.003, 2.857, -4.002], [0.0, 4.406, -4.002], [-2.001, 2.857, -4.002], [-8.004, 0.0, -2.001], [-10.005, 1.308, -2.001], [-4.002, 0.0, -2.001], [-6.003, 1.308, -2.001], [0.0, 0.0, -2.001], [-2.001, 1.308, -2.001], [-8.004, 4.406, 0.0], [-10.005, 2.857, 0.0], [-4.002, 4.406, 0.0], [-6.003, 2.857, 0.0], [0.0, 4.406, 0.0], [-2.001, 2.857, 0.0], [-8.004, 0.0, 2.001], [-10.005, 1.308, 2.001], [-4.002, 0.0, 2.001], [-6.003, 1.308, 2.001], [0.0, 0.0, 2.001], [-2.001, 1.308, 2.001], [-8.004, 4.406, 4.002], [-10.005, 2.857, 4.002], [-4.002, 4.406, 4.002], [-6.003, 2.857, 4.002], [0.0, 4.406, 4.002], [-2.001, 2.857, 4.002], [-8.004, 0.0, 6.003], [-10.005, 1.308, 6.003], [-4.002, 0.0, 6.003], [-6.003, 1.308, 6.003], [0.0, 0.0, 6.003], [-2.001, 1.308, 6.003], [-7.967, 4.369, 7.939], [-11.976, 4.42, 7.988], [-4.068, 4.421, 7.989], [-2.017, 2.952, 7.933], [-9.957, 2.836, 8.043], [-6.022, 2.758, 8.088], [-11.996, 5.855, 9.87], [-3.897, 5.639, 9.983], [-7.921, 5.283, 10.134], [-2.016, 1.506, 10.026], [-9.846, 1.27, 10.095], [-6.295, 1.44, 10.276], [-0.146, 4.295, 11.702], [-7.398, 3.171, 12.107], [-2.172, 5.869, 12.271], [-2.42, 3.019, 12.271], [-10.149, 5.921, 12.339], [-5.299, 5.797, 12.33], [-4.928, 3.298, 13.052], [-7.692, 5.547, 13.211], [-0.285, 1.58, 13.252], [-9.573, 2.765, 13.301], [-0.204, 4.475, 14.41], [-3.276, 4.524, 14.879], [-7.759, 1.643, 15.018], [-9.25, 4.544, 15.177], [-6.227, 4.452, 15.161], [-4.643, 1.561, 15.002], [-1.762, 1.522, 15.266], [-10.703, 1.528, 15.276], [-10.782, 3.337, 17.608], [-9.172, 0.571, 17.695], [-1.681, 3.509, 17.429], [-0.165, 0.371, 17.542], [-4.661, 3.253, 17.516], [-3.327, 0.441, 17.613], [-7.726, 3.324, 17.583], [-6.242, 0.534, 17.607], [-10.728, 1.599, 20.334], [-9.208, 4.361, 20.152], [-1.679, 1.599, 20.109], [-0.222, 4.47, 20.155], [-4.787, 1.614, 20.142], [-3.223, 4.269, 20.061], [-7.689, 1.591, 20.257], [-6.199, 4.517, 20.398]]}}, {"contact_face": "(10-11)", "contact_strains_percent": [0.1, -0.7], "area_angstrom2": 91.5, "formula": "Ga29Hf61In28P60", "electron_barrier_eV": 0.71, "hole_barrier_eV": 1.02, "interface_energy_J_per_m2": -1.28, "rough_electron_barriers_at_the_semiconductors_upper_and_lower_faces_from_the_field_in_its_middle_eV": [0.54, 0.89], "k_mesh": [4, 4, 1], "largest_force_eV_per_angstrom": 0.073, "relaxation_settled": true, "thickest_mixed_layer_angstrom": 3.6, "contact_atoms": 61, "contact_atoms_over_3.6_angstrom_from_the_semiconductors": 22, "structure_from_the_learned_potential": {"lattice_angstrom": [[8.004, 5.714, 0.0], [-8.004, 5.714, 0.0], [-4.265, 1.351, 43.082]], "species": ["Hf", "Hf", "Hf", "Hf", "Hf", "Hf", "Hf", "Hf", "Hf", "Hf", "P", "P", "Hf", "Hf", "P", "Hf", "Hf", "Hf", "P", "Hf", "Hf", "Hf", "Hf", "P", "P", "Ga", "Hf", "Ga", "Ga", "Hf", "In", "In", "Ga", "In", "P", "P", "In", "P", "P", "P", "Ga", "P", "Ga", "Ga", "Ga", "In", "In", "In", "In", "P", "P", "P", "P", "Ga", "P", "Ga", "P", "Ga", "P", "Ga", "P", "P", "In", "P", "In", "P", "In", "P", "In", "Ga", "P", "Ga", "P", "Ga", "P", "Ga", "P", "P", "In", "P", "In", "P", "In", "P", "In", "Ga", "P", "Ga", "P", "Ga", "P", "Ga", "P", "P", "In", "P", "In", "P", "In", "P", "In", "Ga", "P", "Ga", "P", "Ga", "P", "Ga", "P", "P", "P", "P", "In", "P", "In", "In", "In", "Ga", "Ga", "Ga", "P", "Ga", "P", "P", "P", "In", "In", "Ga", "In", "Hf", "In", "Hf", "P", "P", "P", "Hf", "Hf", "Hf", "Hf", "Hf", "Hf", "P", "Hf", "Hf", "P", "P", "P", "P", "Hf", "Hf", "Hf", "Hf", "Hf", "Hf", "Hf", "Hf", "Hf", "Hf", "Hf", "Hf", "Hf", "Hf", "Hf", "Hf", "Hf", "Hf", "Hf", "Hf", "Hf", "Hf", "Hf", "Hf", "Hf", "Hf", "Hf", "Hf", "Hf", "Hf"], "cartesian_positions_angstrom": [[-6.745, 5.518, -18.629], [-3.494, 5.606, -18.603], [6.152, 5.336, -18.53], [2.753, 5.535, -18.46], [-0.317, 5.418, -18.225], [-1.847, 2.652, -18.041], [3.049, 8.827, -18.01], [-0.142, 8.502, -17.919], [-3.642, 8.611, -17.876], [1.199, 2.775, -17.759], [-3.162, 4.23, -16.374], [2.111, 7.198, -16.42], [-5.177, 5.993, -16.108], [4.542, 5.913, -16.11], [-1.846, 9.446, -16.061], [7.708, 6.082, -15.972], [-2.187, 6.654, -15.868], [1.634, 4.981, -15.384], [1.373, 2.395, -15.208], [-1.043, 3.429, -15.059], [0.29, 8.121, -14.891], [-4.092, 8.68, -14.618], [3.581, 8.574, -14.567], [-0.477, 5.768, -14.096], [5.839, 7.022, -14.081], [1.393, 10.445, -14.118], [-1.533, 10.34, -13.545], [-4.214, 6.004, -13.48], [3.617, 5.753, -13.502], [1.183, 1.464, -12.837], [-1.924, 7.601, -12.572], [1.981, 8.257, -12.104], [-1.833, 2.67, -11.993], [0.422, 4.273, -12.058], [-3.766, 4.128, -12.02], [0.342, 10.474, -11.864], [3.458, 3.611, -11.727], [-5.922, 7.098, -10.237], [5.946, 6.988, -10.091], [-1.989, 6.898, -10.1], [-4.017, 5.605, -10.029], [1.975, 7.029, -9.913], [3.92, 5.625, -9.986], [0.031, 5.667, -9.88], [0.056, 11.552, -9.815], [-2.023, 8.531, -8.085], [2.041, 2.821, -8.063], [-2.023, 2.824, -8.043], [2.006, 8.61, -7.966], [-3.994, 4.406, -7.991], [-0.021, 10.113, -7.967], [4.014, 4.406, -7.952], [0.008, 4.343, -7.953], [-4.002, 5.714, -6.003], [2.001, 7.021, -6.003], [8.004, 5.714, -6.003], [-2.001, 7.021, -6.003], [0.0, 5.714, -6.003], [6.003, 7.021, -6.003], [4.002, 5.714, -6.003], [-6.003, 7.021, -6.003], [-4.002, 4.406, -4.002], [2.001, 8.57, -4.002], [0.0, 10.119, -4.002], [-2.001, 8.57, -4.002], [0.0, 4.406, -4.002], [-2.001, 2.857, -4.002], [4.002, 4.406, -4.002], [2.001, 2.857, -4.002], [-4.002, 5.714, -2.001], [2.001, 7.021, -2.001], [8.004, 5.714, -2.001], [-2.001, 7.021, -2.001], [0.0, 5.714, -2.001], [6.003, 7.021, -2.001], [4.002, 5.714, -2.001], [-6.003, 7.021, -2.001], [-4.002, 4.406, 0.0], [2.001, 8.57, 0.0], [0.0, 10.119, 0.0], [-2.001, 8.57, 0.0], [0.0, 4.406, 0.0], [-2.001, 2.857, 0.0], [4.002, 4.406, 0.0], [2.001, 2.857, 0.0], [-4.002, 5.714, 2.001], [2.001, 7.021, 2.001], [8.004, 5.714, 2.001], [-2.001, 7.021, 2.001], [0.0, 5.714, 2.001], [6.003, 7.021, 2.001], [4.002, 5.714, 2.001], [-6.003, 7.021, 2.001], [-4.002, 4.406, 4.002], [2.001, 8.57, 4.002], [0.0, 10.119, 4.002], [-2.001, 8.57, 4.002], [0.0, 4.406, 4.002], [-2.001, 2.857, 4.002], [4.002, 4.406, 4.002], [2.001, 2.857, 4.002], [-4.002, 5.714, 6.003], [2.001, 7.021, 6.003], [8.004, 5.714, 6.003], [-2.001, 7.021, 6.003], [0.0, 5.714, 6.003], [6.003, 7.021, 6.003], [4.002, 5.714, 6.003], [-6.003, 7.021, 6.003], [-3.966, 4.272, 7.869], [0.033, 4.296, 7.936], [-0.04, 10.157, 7.962], [1.941, 8.616, 7.944], [3.962, 4.504, 8.093], [-2.043, 8.64, 8.013], [2.077, 2.811, 8.09], [-1.97, 2.734, 8.095], [-0.018, 5.973, 9.5], [-3.972, 5.492, 9.832], [0.012, 11.305, 10.033], [-2.072, 6.926, 9.956], [3.884, 5.867, 10.084], [-5.93, 6.85, 10.035], [1.816, 7.266, 10.088], [6.068, 7.022, 10.269], [0.585, 9.053, 11.652], [-3.953, 4.355, 12.286], [-5.951, 6.664, 12.366], [-1.602, 6.49, 12.455], [-1.554, 2.635, 12.483], [3.75, 5.67, 12.694], [7.09, 5.541, 13.173], [-2.739, 9.265, 13.173], [0.235, 4.282, 13.107], [1.693, 7.929, 14.19], [-6.122, 4.792, 14.274], [-0.672, 8.53, 14.364], [0.97, 2.145, 14.61], [4.094, 7.947, 14.593], [-3.657, 7.191, 14.806], [-1.698, 4.458, 14.945], [2.989, 3.622, 14.847], [1.428, 5.573, 15.064], [5.06, 5.029, 15.469], [-1.484, 1.851, 15.357], [-0.14, 10.494, 15.889], [-1.249, 6.697, 15.924], [-4.231, 4.622, 15.92], [1.737, 8.644, 16.906], [-1.563, 8.751, 17.404], [0.131, 3.076, 17.353], [3.267, 3.028, 17.36], [-6.135, 6.054, 17.364], [-3.016, 2.863, 17.442], [3.258, 6.092, 17.758], [-2.984, 6.032, 17.772], [6.723, 6.122, 17.846], [0.207, 6.058, 17.941], [1.798, 4.285, 19.866], [-1.457, 4.263, 19.821], [4.993, 4.284, 19.753], [0.246, 9.99, 19.728], [-4.628, 4.285, 19.758], [1.831, 7.393, 20.121], [-1.441, 7.363, 20.246], [5.003, 7.345, 20.234], [0.3, 1.633, 20.154], [-4.606, 7.33, 20.128], [3.411, 5.543, 22.191], [0.187, 5.595, 22.199], [6.633, 5.578, 22.123], [-6.174, 5.576, 22.249], [-3.056, 5.571, 22.309], [3.378, 8.632, 22.567], [0.228, 8.657, 22.651], [-1.353, 3.004, 22.621], [1.869, 2.979, 22.721], [-3.029, 8.638, 22.628]]}, "structure_relaxed_in_r2scan": {"lattice_angstrom": [[8.004, 5.714, 0.0], [-8.004, 5.714, 0.0], [-4.315, 1.409, 43.047]], "species": ["Hf", "Hf", "Hf", "Hf", "Hf", "Hf", "Hf", "Hf", "Hf", "Hf", "P", "P", "Hf", "Hf", "P", "Hf", "Hf", "Hf", "P", "Hf", "Hf", "Hf", "Hf", "P", "P", "Ga", "Hf", "Ga", "Ga", "Hf", "In", "In", "Ga", "In", "P", "P", "In", "P", "P", "P", "Ga", "P", "Ga", "Ga", "Ga", "In", "In", "In", "In", "P", "P", "P", "P", "Ga", "P", "Ga", "P", "Ga", "P", "Ga", "P", "P", "In", "P", "In", "P", "In", "P", "In", "Ga", "P", "Ga", "P", "Ga", "P", "Ga", "P", "P", "In", "P", "In", "P", "In", "P", "In", "Ga", "P", "Ga", "P", "Ga", "P", "Ga", "P", "P", "In", "P", "In", "P", "In", "P", "In", "Ga", "P", "Ga", "P", "Ga", "P", "Ga", "P", "P", "P", "P", "In", "P", "In", "In", "In", "Ga", "Ga", "Ga", "P", "Ga", "P", "P", "P", "In", "In", "Ga", "In", "Hf", "In", "Hf", "P", "P", "P", "Hf", "Hf", "Hf", "Hf", "Hf", "Hf", "P", "Hf", "Hf", "P", "P", "P", "P", "Hf", "Hf", "Hf", "Hf", "Hf", "Hf", "Hf", "Hf", "Hf", "Hf", "Hf", "Hf", "Hf", "Hf", "Hf", "Hf", "Hf", "Hf", "Hf", "Hf", "Hf", "Hf", "Hf", "Hf", "Hf", "Hf", "Hf", "Hf", "Hf", "Hf"], "cartesian_positions_angstrom": [[-6.713, 5.509, -18.642], [-3.443, 5.596, -18.575], [6.227, 5.394, -18.546], [2.746, 5.53, -18.418], [-0.262, 5.407, -18.239], [-1.801, 2.741, -18.03], [3.104, 8.828, -17.978], [-0.107, 8.51, -17.932], [-3.57, 8.626, -17.903], [1.249, 2.761, -17.724], [-3.178, 4.229, -16.315], [2.129, 7.208, -16.399], [-5.186, 5.982, -16.085], [4.631, 5.994, -16.186], [-1.791, 9.462, -16.088], [7.732, 6.142, -15.956], [-2.185, 6.628, -15.782], [1.723, 4.989, -15.329], [1.424, 2.418, -15.177], [-1.001, 3.452, -15.046], [0.305, 8.129, -14.88], [-4.048, 8.674, -14.641], [3.61, 8.551, -14.498], [-0.396, 5.783, -14.082], [5.891, 7.024, -14.117], [1.382, 10.452, -14.134], [-1.476, 10.345, -13.576], [-4.171, 6.028, -13.486], [3.761, 5.749, -13.588], [1.237, 1.446, -12.82], [-1.986, 7.664, -12.563], [1.823, 8.138, -12.162], [-1.998, 2.722, -12.008], [0.309, 4.183, -12.076], [-3.905, 4.13, -12.016], [0.368, 10.503, -11.871], [3.337, 3.713, -11.815], [-5.929, 7.108, -10.196], [5.924, 6.991, -10.11], [-2.025, 6.899, -10.121], [-4.046, 5.596, -10.002], [1.946, 6.972, -9.938], [3.907, 5.568, -9.983], [-0.023, 5.618, -9.91], [0.041, 11.59, -9.821], [-2.026, 8.518, -8.099], [2.038, 2.84, -8.054], [-2.035, 2.811, -8.054], [1.978, 8.586, -8.006], [-4.015, 4.383, -7.972], [-0.034, 10.117, -7.974], [4.02, 4.397, -7.928], [-0.012, 4.335, -7.936], [-4.002, 5.714, -6.003], [2.001, 7.021, -6.003], [8.004, 5.714, -6.003], [-2.001, 7.021, -6.003], [0.0, 5.714, -6.003], [6.003, 7.021, -6.003], [4.002, 5.714, -6.003], [-6.003, 7.021, -6.003], [-4.002, 4.406, -4.002], [2.001, 8.57, -4.002], [0.0, 10.119, -4.002], [-2.001, 8.57, -4.002], [0.0, 4.406, -4.002], [-2.001, 2.857, -4.002], [4.002, 4.406, -4.002], [2.001, 2.857, -4.002], [-4.002, 5.714, -2.001], [2.001, 7.021, -2.001], [8.004, 5.714, -2.001], [-2.001, 7.021, -2.001], [0.0, 5.714, -2.001], [6.003, 7.021, -2.001], [4.002, 5.714, -2.001], [-6.003, 7.021, -2.001], [-4.002, 4.406, 0.0], [2.001, 8.57, 0.0], [0.0, 10.119, 0.0], [-2.001, 8.57, 0.0], [0.0, 4.406, 0.0], [-2.001, 2.857, 0.0], [4.002, 4.406, 0.0], [2.001, 2.857, 0.0], [-4.002, 5.714, 2.001], [2.001, 7.021, 2.001], [8.004, 5.714, 2.001], [-2.001, 7.021, 2.001], [0.0, 5.714, 2.001], [6.003, 7.021, 2.001], [4.002, 5.714, 2.001], [-6.003, 7.021, 2.001], [-4.002, 4.406, 4.002], [2.001, 8.57, 4.002], [0.0, 10.119, 4.002], [-2.001, 8.57, 4.002], [0.0, 4.406, 4.002], [-2.001, 2.857, 4.002], [4.002, 4.406, 4.002], [2.001, 2.857, 4.002], [-4.002, 5.714, 6.003], [2.001, 7.021, 6.003], [8.004, 5.714, 6.003], [-2.001, 7.021, 6.003], [0.0, 5.714, 6.003], [6.003, 7.021, 6.003], [4.002, 5.714, 6.003], [-6.003, 7.021, 6.003], [-3.969, 4.266, 7.884], [0.037, 4.278, 7.921], [-0.038, 10.146, 7.946], [1.942, 8.602, 7.95], [3.968, 4.486, 8.08], [-2.035, 8.627, 8.025], [2.082, 2.784, 8.115], [-1.972, 2.721, 8.122], [-0.023, 5.982, 9.451], [-3.946, 5.463, 9.878], [0.022, 11.237, 10.046], [-2.063, 6.923, 9.961], [3.895, 5.807, 10.097], [-5.932, 6.816, 10.06], [1.815, 7.237, 10.082], [6.1, 6.996, 10.313], [0.642, 8.956, 11.68], [-3.892, 4.361, 12.341], [-5.885, 6.647, 12.389], [-1.528, 6.443, 12.445], [-1.593, 2.572, 12.562], [3.804, 5.753, 12.675], [7.185, 5.468, 13.025], [-2.777, 9.234, 13.118], [0.235, 4.252, 13.101], [1.667, 7.951, 14.297], [-6.099, 4.785, 14.255], [-0.707, 8.526, 14.347], [0.959, 2.122, 14.661], [4.055, 7.938, 14.672], [-3.689, 7.15, 14.751], [-1.698, 4.514, 14.946], [3.01, 3.574, 14.775], [1.509, 5.552, 15.064], [5.09, 5.039, 15.366], [-1.518, 1.962, 15.498], [-0.169, 10.567, 15.809], [-1.277, 6.73, 15.947], [-4.204, 4.671, 15.902], [1.694, 8.714, 16.975], [-1.608, 8.793, 17.364], [0.076, 3.104, 17.402], [3.203, 3.126, 17.306], [-6.134, 6.132, 17.274], [-3.04, 2.948, 17.533], [3.266, 6.171, 17.73], [-2.998, 6.07, 17.792], [6.758, 6.162, 17.806], [0.223, 6.041, 17.941], [1.842, 4.344, 19.864], [-1.476, 4.316, 19.85], [4.986, 4.321, 19.725], [0.229, 10.046, 19.726], [-4.639, 4.337, 19.776], [1.834, 7.46, 20.11], [-1.425, 7.412, 20.259], [4.995, 7.377, 20.255], [0.292, 1.679, 20.17], [-4.6, 7.396, 20.129], [3.41, 5.595, 22.187], [0.194, 5.644, 22.166], [6.651, 5.606, 22.105], [-6.194, 5.635, 22.199], [-3.06, 5.595, 22.318], [3.365, 8.708, 22.547], [0.217, 8.677, 22.652], [-1.359, 3.007, 22.609], [1.867, 3.028, 22.688], [-3.03, 8.669, 22.59]]}}], "notes_on_the_results": {"notes": ["in cell 1 the two interfaces together are rich in the semiconductor's anions, as the search could choose among a face's endings and add atoms; a real contact with fewer to draw on could have another barrier", "in all of its cells the two crystals have mixed, so the interface isn't abrupt: the barrier there is that of the mixed layer found, and not of the contact's own crystal and face, and the interface energy includes the heat of that reaction, as far as this thin cell and short search let it go", "the search could add or remove atoms at the chemical potentials given, as if from a reservoir, and the interface energy includes what that gained; had the two crystals been their only source, with pure elements left over or the alloy's proportions shifted, the same cells would give −1.17 J/m², or less if those elements reacted in turn"]}, "run_times": ["structure search with the learned potential PET-MAD, 4 runs (122 to 188 atoms): 432 to 858 s each on 16 vCPUs (AMD EPYC, Intel Xeon).", "r²SCAN relaxation in our DFT code, 2 runs (122 to 178 atoms): 367 to 550 s each on 16 vCPUs (AMD EPYC).", "r²SCAN single point in our DFT code (122 atoms): 1,402 s on 16 vCPUs (Intel Xeon).", "r²SCAN single point in our DFT code (178 atoms): 269 s on 60 vCPUs (AMD EPYC)."]}